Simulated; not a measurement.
{"formula": "Ba3Pt2O9", "space_group": "R-3c", "property": "lattice thermal conductivity", "of": {"temperature_K": 600}, "method": {"name": "the phonons' Boltzmann equation with three-phonon, four-phonon and isotope scattering but none by electrons or spins, and wave-like tunnelling between branches, on forces from r²SCAN", "program": "The DFT code, phono3py 4.13 and FourPhonon 1.3, with our own scripts for the force constants", "known_error": "In our test on six metals, against the lattice's part in published calculations that have the electrons' scattering, three came within 15% and three were about 2 to 4 times too high, and four carbides and nitrides that we checked for their high values were 4 to 9 times too high."}, "notes": ["The crystal is taken as perfectly ordered, and any mixing of its elements on one kind of site, as in a solid solution, would usually lower the conductivity, and greatly if their masses differ widely.", "The conductivity is a mean over directions, for the perfect lattice as it is at 0 K, whether or not that survives to this temperature.", "The force constants were fitted to the forces in 50 randomly displaced supercells, without the long-range forces of Born charges, which need a gap.", "The forces are those of the ferromagnetic state that was calculated, at 0 K. Heat that the spins carry is left out, and so is their scattering of phonons. That scattering would lower the lattice's part, above all where the spins are disordered.", "In r²SCAN the crystal has no gap, or one of under 0.1 eV. Heat that electrons carry, which is most of a good metal's, is left out, and so is their scattering of phonons. In our test, InAs, InSb and black phosphorus, whose calculated gaps are under 0.1 eV, came within 13% of their measured conductivities. Cu, TiC and θ-TaN came within 15% of the lattice's part in published calculations that have that scattering, but W was 4 times as high. Al was about 2 to 3.5 times as high as published even without it. TiN, HfN, TaC and NbC, which were checked for their high values, were 4 to 9 times as high as published lattice parts.", "The strongest bonds set the cubic forces' share, which says little of a loosely held atom.", "The carriers' medians are weighted by the heat that each mode carries, and that of the free path needn't be the product of the other two. These medians follow whichever modes still carry the heat, so more scattering can raise them.", "Branches are counted from the lowest at each wavevector.", "The phonons' mesh has 225 wavevectors, and a listed mode's share of the heat is that of all its equivalent wavevectors together. The modes nearest Γ also stand for the longer waves that the mesh misses, so their shares, and those of the lowest frequencies, depend on the mesh. The four-phonon rates are sampled at random, so the lifetime and share of a mode that is scattered mostly that way can be far off.", "Tunnelling between branches is in the conductivity, and is left out of the shares of the heat and of the medians.", "An element's sites are numbered in the order in which the structure lists them.", "The heat capacity and the diffusivity too are the vibrations' alone.", "The supercells' electrons are smeared by 0.2 eV, which weakens any anomaly that comes from the Fermi surface.", "Wavevectors q are in the reciprocal axes of the conventional cell.", "The values leave out spin–orbit coupling.", "The remaining notes are on the crystal's structure and ground state.", "Without a U, r²SCAN can turn an insulating oxide or halide with moments into a metal.", "The magnetic orders were compared without spin–orbit coupling, which is strong on Pt, and can change which is lowest.", "r²SCAN can give a metal moments that are too large, or that the real one lacks, and can choose the wrong order."], "caution": "Some of these results are doubtful; see the notes after them.", "structure": {"cell": {"a": 10.061, "c": 13.856}, "sites": [["Ba", "18e", 0.3379, 0, 0.25], ["Pt", "12c", 0, 0, 0.1506], ["O", "18e", 0.8494, 0, 0.25], ["O", "36f", 0.0019, 0.1648, 0.4173]], "relaxed_in": "r²SCAN", "starting_structure": "a calculated one from the Alexandria database"}, "values": {"conductivity_W_per_m_K": 1.2, "conductivity_by_axis_W_per_m_K": {"a": 1.2, "b": 1.2, "c": 1.1}, "isotopically_pure_conductivity_W_per_m_K": 1.2, "conductivity_in_100_nm_grains_W_per_m_K": 1.0, "frequency_below_which_heat_is_carried_in_100_nm_grains_cm-1": {"50%": 53, "90%": 119}, "percent_of_heat_by_the_lowest_three_branches_in_100_nm_grains": 60, "lattice_thermal_diffusivity_mm2_per_s": 0.43, "isochoric_heat_capacity_MJ_per_m3_K": 2.71, "heat_carriers": {"median_free_path_nm": 6.9, "median_speed_km_per_s": 2.0, "median_lifetime_ps": 3.5, "percent_of_heat_capacity_that_carries_half_the_heat": 0.94}, "frequency_below_which_heat_is_carried_cm-1": {"50%": 48, "90%": 103}, "percent_of_heat_by_frequency_cm-1": {"0 to 50": 53, "50 to 100": 36, "100 to 150": 3, "150 to 200": 1, "200 to 250": 1, "250 to 300": 1, "over 300": 4}, "percent_of_heat_by_branch": {"1": 14, "2": 25, "3": 24, "4": 9, "5": 2, "6": 1, "7 to 84": 24}, "modes_that_carry_the_most_heat": [{"branch": 3, "at": "q = (1/5, 0, 0)", "equivalent_wavevectors": 6, "frequency_cm-1": 33, "speed_km_per_s": 4.2, "lifetime_ps": 11, "percent_of_heat": 9.3}, {"branch": 2, "at": "q = (1/5, 0, 0)", "equivalent_wavevectors": 6, "frequency_cm-1": 19, "speed_km_per_s": 2.4, "lifetime_ps": 22, "percent_of_heat": 6.4}, {"branch": 4, "at": "q = (1/5, 1/5, 1/3)", "equivalent_wavevectors": 12, "frequency_cm-1": 60, "speed_km_per_s": 3.1, "lifetime_ps": 4.2, "percent_of_heat": 3.1}, {"branch": 3, "at": "q = (1/5, 1/5, 0)", "equivalent_wavevectors": 6, "frequency_cm-1": 55, "speed_km_per_s": 3.6, "lifetime_ps": 5.6, "percent_of_heat": 2.8}, {"branch": 2, "at": "q = (1/5, 0, 1/3)", "equivalent_wavevectors": 6, "frequency_cm-1": 26, "speed_km_per_s": 2.2, "lifetime_ps": 11, "percent_of_heat": 2.6}, {"branch": 2, "at": "q = (0, 1/5, 1/3)", "equivalent_wavevectors": 6, "frequency_cm-1": 27, "speed_km_per_s": 2.3, "lifetime_ps": 11, "percent_of_heat": 2.5}, {"branch": 3, "at": "q = (0, 0, 1/3)", "equivalent_wavevectors": 2, "frequency_cm-1": 32, "speed_km_per_s": 3.7, "lifetime_ps": 8.9, "percent_of_heat": 2.4}, {"branch": 3, "at": "q = (0, 1/5, 1/3)", "equivalent_wavevectors": 6, "frequency_cm-1": 42, "speed_km_per_s": 3.6, "lifetime_ps": 3.8, "percent_of_heat": 2.3}], "heat_capacity_weighted_anharmonic_linewidth_percent_of_frequency": 4.5, "that_linewidth_without_four_phonon_scattering_percent": 3.0, "cubic_forces_at_classical_thermal_displacements_percent_of_harmonic": 24, "four_phonon_percent_of_heat_carrying_phonons_scattering": 16, "tunnelling_percent_of_conductivity": 20}, "ground_state": {"method": "r²SCAN", "program": "dft", "energy_above_hull_meV_per_atom": 68, "magnetic_order": "ferromagnetic"}, "notes_on_the_results": {"notes": ["The conductivity would be 20% higher without four-phonon scattering, and unchanged in the relaxation-time approximation.", "Our own correction for the longest sound waves, which phono3py's mesh samples poorly, gives 11% of the conductivity.", "The grains' walls are taken to scatter every phonon. The conductivity in grains includes 0.23 W/(m K) of tunnelling, which was calculated again with the walls' scattering added to the modes' widths.", "Tunnelling isn't calculated again for the mean values without four-phonon scattering and with one isotope of each element, but is held at 0.23 W/(m K).", "By the fitted force constants, the lowest optical mode at Γ is 64 cm⁻¹, moving the atoms mostly along c, with 60% of its kinetic energy on Pt, 25% on Ba and 15% on O; and the lowest mode of the waves that double the cell, at q = (0, 1/2, 1), is 45 cm⁻¹, moving the atoms mostly along c, with 69% of its kinetic energy on Pt and 23% on O (15% on O2). A mode can be low because its atoms are heavy, so these shares needn't show which atom is held most loosely.", "At 600 K its phonons are strongly damped. Heat then also shifts their frequencies, which is left out, and can change the value by a third or more.", "A separate calculation of its harmonic spectrum, by frozen waves, found no imaginary mode at its own wavevectors.", "The remaining notes are on the crystal's structure and ground state.", "Spin–orbit coupling takes the ground state's density of states at the Fermi level from 0.29 to 0.46 per eV per atom.", "By the formula's charges, its Pt has four 5d electrons, and in an octahedron spin–orbit coupling usually leaves such an ion with no moment (J = 0). So the real crystal may well have no moments on Pt, and no order of them. In our tests K₂OsBr₆ and Ba₂YIrO₆ kept their moments even with the coupling, though both are really non-magnetic (Warzanowski et al., doi:10.1103/PhysRevB.108.125120, 2023; and Hammerath et al., arXiv:1707.06027, 2017)."]}, "run_times": {"this_property": ["Drawing of randomly displaced supercells: 2 s on 4 vCPUs (Intel Xeon).", "r²SCAN single point, 54 runs (spin-polarised): from 70 s (84 atoms, 18 k-points) to 5.0 min (140 atoms, 12 k-points) on 16 vCPUs, summing to 2.4 h.", "phono3py and FourPhonon, phonon Boltzmann transport with three-phonon scattering and randomly sampled four-phonon processes, after a fit of force constants to given forces (28 atoms, 225 three-phonon q-points): 3.7 min on 16 vCPUs (Intel Xeon).", "Together these used 39 vCPU-hours."]}}